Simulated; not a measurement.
{"formula": "MnV4Se8", "space_group": "F-43m", "property": "band gap", "method": {"name": "HSE06, without phonons or spin–orbit coupling", "program": "dft", "known_error": "In our tests on 44 magnetic insulators of 3d metals, HSE06 missed the measured gap, mostly an edge of absorption, by 0.7 eV on average, and was usually too wide."}, "notes": ["The least direct gap is taken within one spin.", "HSE06 can open a false gap in a magnetic chalcogenide, pnictide or intermetallic compound of V, Cr, Fe, Co or Ni that is really a metal, or make a real gap far too wide: in one of our tests three times the measured one.", "The remaining notes are on the crystal's structure and ground state.", "r²SCAN can choose the wrong magnetic order, or give one to a crystal that really has none."], "structure": {"cell": {"a": 10.332}, "sites": [["Mn", "4a", 0, 0, 0], ["V", "16e", 0.3902, 0.3902, 0.3902], ["Se", "16e", 0.137, 0.137, 0.137], ["Se", "16e", 0.6271, 0.6271, 0.6271]], "relaxed_in": "r²SCAN", "starting_structure": "a calculated one from the Alexandria database"}, "values": {"band_gap_eV": 1.04, "gap_type": "indirect", "valence_top_at": "Γ", "conduction_bottom_at": "W", "least_direct_gap_eV": 1.11, "least_direct_gap_at": "Γ"}, "ground_state": {"method": "r²SCAN", "program": "dft", "energy_above_hull_meV_per_atom": 0, "band_gap_eV": 0.38, "magnetic_order": "ferromagnetic"}, "notes_on_the_results": {"notes": ["Both edges belong to the majority spin."]}, "run_times": {"this_property": ["HSE06 single point with band energies (13 atoms, 3×3×3 k-mesh, bands at 3 k-points, spin-polarised): 81 s on 16 vCPUs (AMD EPYC)."]}}